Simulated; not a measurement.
{"formula": "CsMnCl3·2H2O", "space_group": "Pcca", "property": "lattice thermal conductivity", "of": {"temperature_K": 600}, "method": {"name": "the phonons' Boltzmann equation with three-phonon, four-phonon and isotope scattering but none by spins, and wave-like tunnelling between branches, on forces from r²SCAN+U", "program": "The DFT code, phono3py 4.13 and FourPhonon 1.3, with our own scripts for the force constants", "known_error": "In our tests near 300 K, some in PBEsol, crystals that were too anharmonic for this method or had imaginary modes came out at 0.3 to 4 times the measured value."}, "notes": ["The forces are those of the antiferromagnetic state that was calculated, at 0 K. Heat that the spins carry is left out, and so is their scattering of phonons. That scattering would lower the lattice's part, above all where the spins are disordered. In our test at 300 K, MnF₂, MnO and MnTe, and NiO and Fe₂O₃ with a U, came out at 0.7 to 1.4 times their measured conductivities, but Cr₂O₃ at 3.4 times.", "An element's sites are numbered in the order in which the structure lists them.", "Wavevectors q are in the reciprocal axes of the conventional cell.", "The remaining notes are on the crystal's structure and ground state.", "In our tests on five chlorides and bromides, the gap in r²SCAN with a U was up to 1.5 eV too narrow.", "r²SCAN+U can choose the wrong magnetic order, or give one to a crystal that really has none."], "caution": "Some of these results are doubtful; see the notes after them.", "structure": {"cell": {"a": 9.053, "b": 7.314, "c": 11.481}, "sites": [["Cs", "4d", 0.25, 0, 0.1482], ["Mn", "4c", 0, 0.4711, 0.25], ["O", "8f", 0.0705, 0.312, 0.87], ["H", "8f", 0.0227, 0.3069, 0.9462], ["H", "8f", 0.1766, 0.3016, 0.8847], ["Cl", "4e", 0.25, 0.5, 0.1499], ["Cl", "8f", 0.0896, 0.2268, 0.3915]], "relaxed_in": "r²SCAN+U (U = 1.7 eV on Mn)", "starting_structure": "a measured one from the Crystallography Open Database"}, "values": {"conductivity_W_per_m_K": null}, "ground_state": {"method": "r²SCAN+U", "program": "dft", "energy_above_hull_meV_per_atom": 0, "magnetic_order": "antiferromagnetic"}, "notes_on_the_results": {"notes": ["The conductivity isn't settled, since in displacements as large as thermal motion's at 600 K the cubic forces are 32.0% of the harmonic ones, and we trust force constants of the lattice at rest only up to 30%. The fitted force constants give no imaginary phonon.", "Its phonons' widths are on average 36.3% of their frequencies, counting none as over 100%, where we trust this perturbation theory only up to 8%. Without four-phonon scattering, whose calculated rates are unsure once they are so high, the mean width would be 8.9%. The solution itself came to 1.35 W/(m K), as a mean over directions. That and the figures below may be far off, and count as no values. In our tests, crystals that were too anharmonic mostly came out at 0.4 to 0.9 times their measured conductivities, but CuI at 4 times. The force constants were fitted to the forces in 36 randomly displaced supercells, with Born charges found by perturbation theory with PBEsol+U, on the crystal as relaxed in that, with a U of 3.9 eV on Mn.", "By direction, the solution came to 2.28 W/(m K) along a, 0.26 along b and 1.53 along c.", "The heat capacity is 1.92 MJ/(m³ K). In displacements as large as classical thermal motion's, the cubic forces are 32% of the harmonic ones. The strongest bonds set that figure, which says little of a loosely held atom. Over all the modes, most of which carry little heat, the phonons' widths are on average 36.3% of their frequencies, and would be 8.9% without four-phonon scattering. Four-phonon collisions make 44% of the scattering of those that carry the heat.", "Half of the heat is carried by phonons below 33 cm⁻¹, and nine tenths below 175, in a spectrum that reaches 3552 and whose widest gap runs from 1642 to 3463. Half is carried by free paths of over 0.74 nm, in modes that hold 1.2% of the heat capacity. Half is carried by phonons that are faster than 1.2 km/s, and half by those that live longer than 0.79 ps. These medians follow whichever modes still carry the heat, so more scattering can raise them. Those figures are of the mean over directions. In the worst one, half of the heat is carried by modes that hold 0.14% of the heat capacity, and the carriers' velocities have a median component that way of 1.4 km/s, and their lifetimes a median of 2.1 ps. In the best, those are 2.9%, 0.89 km/s and 0.40 ps.", "By frequency, in steps of 25 cm⁻¹ from zero, the shares of the heat are 42, 18, 10, 7, 5, 4, 4, 4 and 2%, with 4% above 225. By branch, counted from the lowest at each wavevector, the first 6 carry 20, 20, 9, 2, 4 and 1%, and the other 126 together 45%.", "These are the 8 modes with the largest shares of the heat on this mesh of 105 wavevectors, each with its number of equivalent wavevectors, its frequency, speed and lifetime, and their joint share: branch 3 at q = (0, 1/7, 0), ×2, 19 cm⁻¹, 2.9 km/s, 3.2 ps, 4.9%; branch 1 at q = (1/5, 1/7, 0), ×4, 16 cm⁻¹, 1.6 km/s, 4.4 ps, 4.2%; branch 2 at q = (1/5, 1/7, 0), ×4, 19 cm⁻¹, 1.7 km/s, 3.4 ps, 3.8%; branch 2 at q = (1/5, 0, 0), ×2, 13 cm⁻¹, 1.7 km/s, 5.3 ps, 3.6%; branch 2 at q = (0, 1/7, 0), ×2, 10 cm⁻¹, 1.5 km/s, 8.2 ps, 3.5%; branch 2 at q = (0, 1/7, 1/3), ×4, 20 cm⁻¹, 1.6 km/s, 2.1 ps, 2.8%; branch 1 at q = (0, 1/7, 0), ×2, 9 cm⁻¹, 1.4 km/s, 7.4 ps, 2.7%; branch 2 at q = (0, 0, 1/3), ×2, 16 cm⁻¹, 1.4 km/s, 3.9 ps, 2.7%. The modes nearest Γ also stand for the longer waves that the mesh misses, so their shares, and those of the lowest frequencies, depend on the mesh. The four-phonon rates are sampled at random, so the lifetime and share of a mode that is scattered mostly that way can be far off.", "It would be 7% higher without four-phonon scattering, the same with one isotope of each element, and the same by relaxation times, which treat every collision as resisting the flow. Tunnelling between modes gives 94% of it, or 1.3 W/(m K), which is left out of the shares of the heat above. In grains of 100 nm, whose walls scatter every phonon, it is 1.35 W/(m K), or 100% as much. That includes 1.3 W/(m K) of tunnelling, which was calculated again with the walls' scattering added to the modes' widths. Of the heat in those grains, tunnelling aside, half is carried below 34 cm⁻¹ and nine tenths below 177, and the lowest three branches carry 47%. With tunnelling, the conductivity within such a grain is 2.27 W/(m K) along a, 0.25 along b and 1.53 along c. Tunnelling isn't calculated again for the mean values without four-phonon scattering and with one isotope of each element, but is held at 1.3 W/(m K).", "By the fitted force constants, the lowest optical mode at Γ is 29 cm⁻¹, with 91% of its kinetic energy on Cs; and the lowest mode of the waves that double the cell, at q = (0, 0, 1/2), is 20 cm⁻¹, with 60% of its kinetic energy on Cs, 22% on Cl (14% on Cl2) and 11% on Mn. Under 40 cm⁻¹ the fit can be off by tens of cm⁻¹, and can hide a weak instability. A mode can be low because its atoms are heavy, so these shares needn't show which atom is held most loosely.", "At 600 K its phonons are strongly damped. Heat then also shifts their frequencies, which is left out, and can change the value by a third or more. The widths and the four-phonon share may be too high, and the conductivity too low, since the crystal has stiff bonds, with phonons up to 3552 cm⁻¹, and where such bonds swing, as in a molecular ion, this method can overstate four-phonon scattering. Hydrogen's zero-point motion is large, and its effect on the force constants is left out. In our test, r²SCAN gave LiH 1.5 times its measured conductivity, and NaH 3 times a pressed pellet's.", "A separate calculation of its harmonic spectrum, by frozen waves, found no imaginary mode at its own wavevectors."]}, "run_times": {"this_property": ["Drawing of randomly displaced supercells: 2 s on 4 vCPUs (AMD EPYC).", "r²SCAN+U single point, 40 runs (spin-polarised): from 20 s (176 atoms, 1 k-point) to 84 s (220 atoms, 2 k-points) on 16 vCPUs (AMD EPYC), summing to 29 min.", "PBEsol+U single point (44 atoms, 18 k-points, spin-polarised): 46 s on 4 vCPUs (AMD EPYC).", "PBEsol+U single point (44 atoms, 72 k-points, spin-polarised): 29 s on 16 vCPUs (AMD EPYC).", "PBEsol+U relaxation (44 atoms, 18 k-points, spin-polarised, 7 steps): 38 s on 16 vCPUs (AMD EPYC).", "PBEsol+U single point with band energies, 2 runs (44 atoms, 72 k-points, spin-polarised): 72 s (bands at 29 k-points) and 91 s (bands at 44 k-points) on 16 vCPUs (AMD EPYC).", "PBEsol+U DFPT permittivity and Born charges with their ground state (44 atoms, 18 k-points, further k-points of its own for the field's response, spin-polarised): 88 s on 16 vCPUs (AMD EPYC).", "phono3py and FourPhonon, phonon Boltzmann transport with three-phonon scattering and randomly sampled four-phonon processes, after a fit of force constants to given forces (44 atoms, 105 three-phonon q-points): 6.5 min on 16 vCPUs (Intel Xeon).", "Together these used 11 vCPU-hours."]}}